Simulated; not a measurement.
{"formula": "La4CoZn2", "space_group": "P2_1/m", "property": "electric field gradients and quadrupole couplings", "method": {"name": "r²SCAN", "program": "dft", "known_error": "In our tests on 74 crystals, 83 quadrupole couplings of various elements lay typically 10% from the measured ones, and within 25% four times in five, though small ones can be far off."}, "notes": ["The gradients are for atoms at rest. Vzz is the tensor's principal value of largest size. A coupling is the size of eQVzz/h, for the isotope's tabulated quadrupole moment Q (Stone, IAEA, INDC(NDS)-0833, 2021). A site's number counts its element's sites in the structure's order.", "The remaining notes are on the crystal's structure and ground state.", "r²SCAN puts the magnetic metals Cr, Fe and Co too low in energy beside many of their compounds, so one that has been made can seem unstable, most of all where that element is among its competing phases."], "values": {"sites": {"La1": {"Vzz_1e21_V_per_m2": 21.3, "asymmetry": 0.04, "isotope": "139La", "quadrupole_coupling_size_MHz": 106, "highest_NQR_line_MHz": 22.7}, "La2": {"Vzz_1e21_V_per_m2": 13.0, "asymmetry": 0.16, "isotope": "139La", "quadrupole_coupling_size_MHz": 64.8, "highest_NQR_line_MHz": 13.8}, "La3": {"Vzz_1e21_V_per_m2": 13.3, "asymmetry": 0.5, "isotope": "139La", "quadrupole_coupling_size_MHz": 66.3, "highest_NQR_line_MHz": 13.8}, "Co": {"Vzz_1e21_V_per_m2": 14.5, "asymmetry": 0.17, "Vzz_axis": "towards a neighbouring La", "isotope": "59Co", "quadrupole_coupling_size_MHz": 147, "highest_NQR_line_MHz": 31.4}, "Zn1": {"Vzz_1e21_V_per_m2": -4.65, "asymmetry": 0.47, "isotope": "67Zn", "quadrupole_coupling_size_MHz": 13.7, "highest_NQR_line_MHz": 3.96}, "Zn2": {"Vzz_1e21_V_per_m2": -1.58, "asymmetry": 0.28, "isotope": "67Zn", "quadrupole_coupling_size_MHz": 4.65, "highest_NQR_line_MHz": 1.37}}}, "structure": {"cell": {"a": 7.095, "b": 7.045, "c": 8.454, "beta": 114.8}, "sites": [["La", "2e", 0.1842, 0.25, 0.0979], ["La", "2e", 0.7714, 0.25, 0.6458], ["La", "4f", 0.3468, 0.0182, 0.7227], ["Co", "2e", 0.4026, 0.25, 0.3906], ["Zn", "2e", 0.0446, 0.25, 0.3909], ["Zn", "2e", 0.7189, 0.25, 0.0113]], "relaxed_in": "r²SCAN", "starting_structure": "a calculated one from the Alexandria database"}, "ground_state": {"method": "r²SCAN", "program": "dft", "energy_above_hull_meV_per_atom": 67, "magnetic_order": "none"}, "notes_on_the_results": {"notes": ["By Löwdin's projections, Co's d orbitals hold 7.97 electrons, and dxy + dx²−y² − (dxz + dyz)/2 − dz² is +0.09, with z along the axis of Vzz. These counts move charge from anions to cations, so they compare only between sites with like neighbours, and to about 0.03 electron. A positive imbalance makes Vzz more positive, but uneven p orbitals, which aren't counted, often outweigh it.", "At La1, La2, La3, Zn1 and Zn2, a coarser mesh of k-points may change the gradient by up to a quarter, or by 0.04 × 10²¹ V/m² where it is small."]}, "run_times": {"this_property": ["r²SCAN single point with electric field gradients, 2 runs (14 atoms): 30 s (252 k-points) and 75 s (560 k-points) on 16 vCPUs (AMD EPYC).", "r²SCAN single point (14 atoms, 252 k-points): 37 s on 16 vCPUs (AMD EPYC).", "Together these used 38 vCPU-minutes."]}}